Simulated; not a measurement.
{"material": "SrSn₀.₅Ti₀.₅O₃/SrSnO₃ on PrScO₃(001)", "family": "junctions of perovskite oxides", "design": {"substrate": "PrScO3", "face": "001", "first": "SrSn0.5Ti0.5O3", "second": "SrSnO3"}, "junction": "SrSn₀.₅Ti₀.₅O₃/SrSnO₃ on PrScO₃(001)", "structure": "perovskite", "substrate": "PrScO₃", "face": "(001)", "method": {"program": "dft", "version": "0.2.0 for most permittivities and relaxations of superlattices", "settings": "PAW at 520 eV. Each layer is relaxed in r²SCAN as a strained bulk crystal. Its band edges are those of a dielectric-dependent hybrid, which is PBE0 with its share of exact exchange set once to the inverse of the layer's electronic permittivity in r²SCAN. r²SCAN adds the shifts from a finer k-mesh and from spin–orbit coupling. The potentials at the atoms of an r²SCAN superlattice line up the two layers, whose middles are held while the interfaces relax, and the barriers are the mean of its two interfaces'."}, "check_against_measurements": {"summary": "The barrier for holes was compared with five measured junctions (Schafranek et al., 2011; Treske et al., 2015; Baniecki et al., 2017; Kim et al., 2019; Hoffmann et al., 2026), which are too few for a verdict. Two of the five are photoemission values that their authors think 0.3 and 0.4 eV too small, and two more junctions were left out since laboratories disagree. Its mean error was 0.58 eV in a value, more than the measured values' mean size of 0.34 eV, and 0.43 eV in a change between two junctions, which beats predicting no change (0.73 eV) only through one of the five. Two barriers calculated as 1.1 eV were measured as 0.16 and 0.30 eV, and one calculated as −0.54 eV as 0.15 eV. HSE06, which hadn't been chosen beforehand, did better on the same five, with 0.37 eV in a value and 0.16 eV in a change. The barrier for electrons did worse than predicting no change, with a mean error of 1.2 eV on six junctions, whose values were derived from valence offsets and gaps, or from tunnelling fits that their authors call underestimates (Kim et al., 2017 and 2019; Cho et al., 2021). Alloys and the gaps are unchecked.", "properties": {"barrier for holes": {"bar": "missed, with too few cases, an error in a change of 0.43 eV, against a bar of 0.35 and 0.73 for predicting no change, and an error in a value of 0.58 eV, against a bar of 0.17", "least_change_taken_as_resolved": "0.75 eV"}}, "failed": {"barrier for electrons": "an error in a change of 0.83 eV, against a bar of 0.13 and 0.27 for predicting no change"}}, "warnings": "An alloy is one small ordered cell, the interfaces are undoped, and the atoms don't vibrate. Whether a layer could be grown, or would relax its strain, separate or take another structure, is untested. Each bulk layer keeps a centre of inversion, so a ferroelectric is calculated unpolarised. The superlattice's free planes can polarise. In five junctions with a titanate, barring their moves in the plane changed the r²SCAN line-up by up to 0.05 eV. Relaxed in the DFT code's r²SCAN, eleven alloys' lattice constants lay from 0.1% below to 0.8% above the interpolated ones, so an alloy's strains can be out by that much. Two B cations in equal amounts are in rock-salt order, whose gap may be far from a random alloy's. The layers share an AO plane at one interface and a BO₂ plane at the other, and the barriers are the mean of the two. Those planes leave no charge even where the cations' valences differ, so any electron gas is left out.", "definitions": "The barrier for electrons is the second layer's conduction edge less the first's, and that for holes is the first's valence edge less the second's. Of the four methods, the last is the result, and the only one that the check against measurements speaks of. The substrate only sets the lattice in the plane. Strain is positive under tension, against a lattice that in an alloy is interpolated linearly between calculated ones.", "barriers_from_the_first_layer_into_the_second_eV": {"r²SCAN": {"electrons": -0.943, "holes": 0.153}, "HSE06": {"electrons": -1.192, "holes": 0.214}, "dielectric-dependent hybrid": {"electrons": -1.108, "holes": 0.421}, "that hybrid with spin–orbit coupling": {"electrons": -1.105, "holes": 0.422}}, "calculated_alignment": "staggered (type II)", "layers": [{"material": "SrSn₀.₅Ti₀.₅O₃", "is_an_ordered_model_of_an_alloy": true, "strains_along_the_cell_vectors_in_the_plane_percent": [1.51, 1.51], "principal_strains_in_the_plane_percent": [1.51, 1.51], "strain_along_the_growth_percent": -1.15, "mean_bonds_A": {"Sn–O": 2.061, "Ti–O": 1.971}, "mean_B_O_B_angles_degrees": {"in the plane": 167.6, "across the plane": 162.2}, "electronic_permittivity_r2scan": 4.57, "share_of_exact_exchange": 0.219, "orbitals_of_the_edges_r2scan": {"valence": {"O 2p": 0.999}, "conduction": {"O 2s": 0.099, "O 2p": 0.069, "Sn 5s": 0.194, "Ti 4s": 0.006, "Ti 3d": 0.63}}, "gap_eV": {"r²SCAN": 3.458, "HSE06": 4.56, "dielectric-dependent hybrid": 5.013, "that hybrid with spin–orbit coupling": 5.014}, "structure_before_relaxing_A": {"symbols": ["O", "O", "O", "O", "O", "O", "O", "O", "O", "O", "O", "O", "Sn", "Ti", "Ti", "Sn", "Sr", "Sr", "Sr", "Sr"], "cell": [[5.708, 0.0, 0.0], [0.0, 5.708, 0.0], [0.0, 0.0, 7.881728]], "positions": [[1.2843, 1.5697, -0.197021], [4.1383, 1.2843, 0.197021], [1.5697, 4.4237, -0.197021], [4.4237, 4.1383, 0.197021], [0.285431, 0.0, 1.970432], [2.568569, 2.854, 1.970432], [1.2843, 1.5697, 4.137886], [4.1383, 1.2843, 3.743843], [1.5697, 4.4237, 4.137886], [4.4237, 4.1383, 3.743843], [-0.285431, 0.0, 5.911296], [3.139431, 2.854, 5.911296], [0.0, 0.0, 0.0], [2.854, 2.854, 0.0], [0.0, 0.0, 3.940864], [2.854, 2.854, 3.940864], [2.854, 0.0, 1.970432], [0.0, 2.854, 1.970432], [2.854, 0.0, 5.911296], [0.0, 2.854, 5.911296]]}, "structure_after_relaxing_A": {"symbols": ["O", "O", "O", "O", "O", "O", "O", "O", "O", "O", "O", "O", "Sn", "Ti", "Ti", "Sn", "Sr", "Sr", "Sr", "Sr"], "cell": [[5.708, 0.0, 0.0], [0.0, 5.708, 0.0], [-0.000898, 0.0, 7.861671]], "positions": [[1.457959, 1.458002, 7.642933], [4.248105, 1.457069, 0.218753], [1.458997, 4.250931, 7.642918], [4.249142, 4.249998, 0.218738], [0.306998, 0.000202, 2.012614], [2.546553, 2.854202, 1.918222], [1.393656, 1.396931, 4.149588], [4.312408, 1.395998, 3.712097], [1.394693, 4.312002, 4.149574], [4.313446, 4.311069, 3.712082], [5.400104, -0.000202, 5.849057], [3.160549, 2.853798, 5.943449], [-0.0, 0.0, -0.0], [2.854, 2.854, -0.0], [-0.000449, 0.0, 3.930835], [2.853551, 2.854, 3.930835], [2.868423, -0.000564, 1.965462], [-0.014873, 2.853436, 1.965373], [2.838678, 0.000564, 5.896208], [0.013974, 2.854564, 5.896298]]}}, {"material": "SrSnO₃", "is_an_ordered_model_of_an_alloy": false, "strains_along_the_cell_vectors_in_the_plane_percent": [-0.26, -0.26], "principal_strains_in_the_plane_percent": [-0.26, -0.26], "strain_along_the_growth_percent": 0.15, "mean_bonds_A": {"Sn–O": 2.058}, "mean_B_O_B_angles_degrees": {"in the plane": 158.0, "across the plane": 158.5}, "electronic_permittivity_r2scan": 3.97, "share_of_exact_exchange": 0.252, "orbitals_of_the_edges_r2scan": {"valence": {"O 2p": 0.992, "Sr 4p": 0.006}, "conduction": {"O 2s": 0.238, "O 2p": 0.206, "Sn 5s": 0.457, "Sr 4s": 0.008, "Sr 5s": 0.092}}, "gap_eV": {"r²SCAN": 2.667, "HSE06": 3.582, "dielectric-dependent hybrid": 4.326, "that hybrid with spin–orbit coupling": 4.331}, "structure_before_relaxing_A": {"symbols": ["O", "O", "O", "O", "O", "O", "O", "O", "O", "O", "O", "O", "Sn", "Sn", "Sn", "Sn", "Sr", "Sr", "Sr", "Sr"], "cell": [[5.708, 0.0, 0.0], [0.0, 5.708, 0.0], [0.0, 0.0, 8.106755]], "positions": [[1.2843, 1.5697, -0.202657], [4.1383, 1.2843, 0.202657], [1.5697, 4.4237, -0.202657], [4.4237, 4.1383, 0.202657], [0.285416, 0.0, 2.026689], [2.568584, 2.854, 2.026689], [1.2843, 1.5697, 4.256035], [4.1383, 1.2843, 3.85072], [1.5697, 4.4237, 4.256035], [4.4237, 4.1383, 3.85072], [-0.285416, 0.0, 6.080067], [3.139416, 2.854, 6.080067], [0.0, 0.0, 0.0], [2.854, 2.854, 0.0], [0.0, 0.0, 4.053378], [2.854, 2.854, 4.053378], [2.854, 0.0, 2.026689], [0.0, 2.854, 2.026689], [2.854, 0.0, 6.080067], [0.0, 2.854, 6.080067]]}, "structure_after_relaxing_A": {"symbols": ["O", "O", "O", "O", "O", "O", "O", "O", "O", "O", "O", "O", "Sn", "Sn", "Sn", "Sn", "Sr", "Sr", "Sr", "Sr"], "cell": [[5.708, 0.0, 0.0], [0.0, 5.708, 0.0], [0.0, 0.0, 8.106422]], "positions": [[1.233996, 1.618288, 7.82329], [4.087996, 1.235712, 0.283132], [1.620004, 4.472288, 7.82329], [4.474004, 4.089712, 0.283132], [0.377557, 0.073893, 2.026605], [2.476443, 2.927893, 2.026605], [1.233996, 1.618288, 4.336343], [4.087996, 1.235712, 3.770079], [1.620004, 4.472288, 4.336343], [4.474004, 4.089712, 3.770079], [5.330443, -0.073893, 6.079816], [3.231557, 2.780107, 6.079816], [0.0, 0.0, -0.0], [2.854, 2.854, -0.0], [0.0, 0.0, 4.053211], [2.854, 2.854, 4.053211], [2.884864, -0.151846, 2.026605], [-0.030864, 2.702154, 2.026605], [2.823136, 0.151846, 6.079816], [0.030864, 3.005846, 6.079816]]}}], "superlattice": {"thicknesses_A": {"SrSn₀.₅Ti₀.₅O₃": 21.6, "SrSnO₃": 26.3}, "atoms_held": [1, 3, 6, 8, 11, 14, 17, 20, 23, 26, 29, 31, 34, 36, 39, 42, 45, 48, 51, 53, 56, 59, 63, 66, 70, 73, 76, 79, 82, 85, 89, 92, 95, 98, 102, 105, 108, 111, 115, 118], "structure_before_relaxing_A": {"symbols": ["O", "O", "O", "O", "O", "O", "O", "O", "O", "O", "O", "O", "O", "O", "O", "O", "O", "O", "O", "O", "O", "O", "O", "O", "O", "O", "O", "O", "O", "O", "O", "O", "O", "Sn", "Sn", "Sn", "Ti", "Ti", "Ti", "Ti", "Ti", "Sn", "Sn", "Sn", "Sr", "Sr", "Sr", "Sr", "Sr", "Sr", "Sr", "Sr", "Sr", "Sr", "Sr", "O", "O", "O", "O", "O", "O", "O", "O", "O", "O", "O", "O", "O", "O", "O", "O", "O", "O", "O", "O", "O", "O", "O", "O", "O", "O", "O", "O", "O", "O", "O", "O", "O", "O", "O", "O", "O", "O", "O", "Sn", "Sn", "Sn", "Sn", "Sn", "Sn", "Sn", "Sn", "Sn", "Sn", "Sn", "Sn", "Sn", "Sr", "Sr", "Sr", "Sr", "Sr", "Sr", "Sr", "Sr", "Sr", "Sr", "Sr", "Sr", "Sr"], "cell": [[5.708, 0.0, 0.0], [0.0, 5.708, 0.0], [-0.00247, 0.0, 47.965467]], "positions": [[1.456388, 1.458002, 47.746729], [1.457959, 1.458002, 7.642933], [1.457061, 1.458002, 15.504604], [4.247207, 1.457069, 8.080424], [4.246309, 1.457069, 15.942095], [1.457426, 4.250931, 47.746714], [1.458997, 4.250931, 7.642918], [1.458099, 4.250931, 15.504589], [4.248244, 4.249998, 8.080409], [4.247346, 4.249998, 15.94208], [0.306998, 0.000202, 2.012614], [0.3061, 0.000202, 9.874285], [0.305202, 0.000202, 17.735956], [2.546553, 2.854202, 1.918222], [2.545655, 2.854202, 9.779893], [2.544757, 2.854202, 17.641564], [1.393656, 1.396931, 4.149588], [1.392758, 1.396931, 12.011259], [1.39186, 1.396931, 19.87293], [4.312408, 1.395998, 3.712097], [4.31151, 1.395998, 11.573768], [4.310612, 1.395998, 19.435439], [1.394693, 4.312002, 4.149574], [1.393795, 4.312002, 12.011245], [1.392897, 4.312002, 19.872916], [4.313446, 4.311069, 3.712082], [4.312548, 4.311069, 11.573753], [4.31165, 4.311069, 19.435424], [5.400104, 5.707798, 5.849057], [5.399206, 5.707798, 13.710728], [3.160549, 2.853798, 5.943449], [3.159651, 2.853798, 13.80512], [3.158753, 2.853798, 21.666791], [0.0, 0.0, 0.0], [5.707102, 0.0, 7.861671], [5.706204, 0.0, 15.723342], [2.853102, 2.854, 7.861671], [2.852204, 2.854, 15.723342], [5.707551, 0.0, 3.930835], [5.706653, 0.0, 11.792506], [5.705755, 0.0, 19.654177], [2.853551, 2.854, 3.930835], [2.852653, 2.854, 11.792506], [2.851755, 2.854, 19.654177], [2.868423, 5.707436, 1.965462], [2.867525, 5.707436, 9.827133], [2.866627, 5.707436, 17.688804], [5.693127, 2.853436, 1.965373], [5.692229, 2.853436, 9.827044], [5.691331, 2.853436, 17.688715], [2.838678, 0.000564, 5.896208], [2.83778, 0.000564, 13.757879], [0.013974, 2.854564, 5.896298], [0.013076, 2.854564, 13.757969], [0.012178, 2.854564, 21.61964], [1.231527, 1.618288, 23.363069], [1.231526, 1.618288, 31.469491], [1.231527, 1.618288, 39.575913], [4.085526, 1.235712, 23.929333], [4.085526, 1.235712, 32.035755], [4.085526, 1.235712, 40.142177], [4.087996, 1.235712, 0.283132], [1.617535, 4.472288, 23.363069], [1.617534, 4.472288, 31.469491], [1.617535, 4.472288, 39.575913], [4.471534, 4.089712, 23.929333], [4.471534, 4.089712, 32.035755], [4.471534, 4.089712, 40.142177], [4.474004, 4.089712, 0.283132], [0.375088, 0.073893, 25.672806], [0.375088, 0.073893, 33.779228], [0.375088, 0.073893, 41.88565], [2.473973, 2.927893, 25.672806], [2.473973, 2.927893, 33.779228], [2.473973, 2.927893, 41.88565], [1.231527, 1.618288, 27.982544], [1.231526, 1.618288, 36.088966], [1.231527, 1.618288, 44.195388], [4.085526, 1.235712, 27.41628], [4.085526, 1.235712, 35.522702], [4.085526, 1.235712, 43.629124], [1.617534, 4.472288, 27.982544], [1.617534, 4.472288, 36.088966], [1.617534, 4.472288, 44.195388], [4.471534, 4.089712, 27.41628], [4.471534, 4.089712, 35.522702], [4.471534, 4.089712, 43.629124], [5.327974, 5.634107, 21.619595], [5.327974, 5.634107, 29.726017], [5.327974, 5.634107, 37.832439], [5.327974, 5.634107, 45.938861], [3.229087, 2.780107, 29.726017], [3.229087, 2.780107, 37.832439], [3.229087, 2.780107, 45.938861], [5.70553, 0.0, 23.646201], [5.705531, 0.0, 31.752623], [5.705531, 0.0, 39.859045], [2.85153, 2.854, 23.646201], [2.85153, 2.854, 31.752623], [2.85153, 2.854, 39.859045], [2.854, 2.854, 0.0], [5.705531, 0.0, 27.699412], [5.705531, 0.0, 35.805834], [5.705531, 0.0, 43.912256], [2.85153, 2.854, 27.699412], [2.85153, 2.854, 35.805834], [2.85153, 2.854, 43.912256], [2.882394, 5.556154, 25.672806], [2.882394, 5.556154, 33.779228], [2.882394, 5.556154, 41.88565], [5.674667, 2.702154, 25.672806], [5.674667, 2.702154, 33.779228], [5.674667, 2.702154, 41.88565], [2.820666, 0.151846, 21.619595], [2.820666, 0.151846, 29.726017], [2.820666, 0.151846, 37.832439], [2.820666, 0.151846, 45.938861], [0.028395, 3.005846, 29.726017], [0.028395, 3.005846, 37.832439], [0.028395, 3.005846, 45.938861]]}, "structure_after_relaxing_A": {"symbols": ["O", "O", "O", "O", "O", "O", "O", "O", "O", "O", "O", "O", "O", "O", "O", "O", "O", "O", "O", "O", "O", "O", "O", "O", "O", "O", "O", "O", "O", "O", "O", "O", "O", "Sn", "Sn", "Sn", "Ti", "Ti", "Ti", "Ti", "Ti", "Sn", "Sn", "Sn", "Sr", "Sr", "Sr", "Sr", "Sr", "Sr", "Sr", "Sr", "Sr", "Sr", "Sr", "O", "O", "O", "O", "O", "O", "O", "O", "O", "O", "O", "O", "O", "O", "O", "O", "O", "O", "O", "O", "O", "O", "O", "O", "O", "O", "O", "O", "O", "O", "O", "O", "O", "O", "O", "O", "O", "O", "O", "Sn", "Sn", "Sn", "Sn", "Sn", "Sn", "Sn", "Sn", "Sn", "Sn", "Sn", "Sn", "Sn", "Sr", "Sr", "Sr", "Sr", "Sr", "Sr", "Sr", "Sr", "Sr", "Sr", "Sr", "Sr", "Sr"], "cell": [[5.708, 0.0, 0.0], [0.0, 5.708, 0.0], [-0.00247, 0.0, 47.965467]], "positions": [[1.229253, 1.625944, 47.667222], [1.457959, 1.458002, 7.642933], [1.450347, 1.465392, 15.504347], [4.247207, 1.457069, 8.080424], [4.237948, 1.449907, 15.940153], [1.621589, 4.485785, 47.660726], [1.458997, 4.250931, 7.642918], [1.464652, 4.258136, 15.504768], [4.248244, 4.249998, 8.080409], [4.254952, 4.242747, 15.941317], [0.315813, 0.037427, 2.010546], [0.3061, 0.000202, 9.874285], [0.306768, 0.014615, 17.739238], [2.489298, 2.909676, 1.957214], [2.545655, 2.854202, 9.779893], [2.544503, 2.864704, 17.639724], [1.346973, 1.429241, 4.169873], [1.392758, 1.396931, 12.011259], [1.336032, 1.461107, 19.871991], [4.255502, 1.331635, 3.723491], [4.31151, 1.395998, 11.573768], [4.263372, 1.351052, 19.431983], [1.435844, 4.347548, 4.169509], [1.393795, 4.312002, 12.011245], [1.451573, 4.376402, 19.872449], [4.364399, 4.246439, 3.725473], [4.312548, 4.311069, 11.573753], [4.362684, 4.270207, 19.428755], [5.394573, 5.694033, 5.853307], [5.399206, 5.707798, 13.710728], [3.16378, 2.84403, 5.951964], [3.159651, 2.853798, 13.80512], [3.209495, 2.798396, 21.646814], [-0.004731, 0.008264, -0.029044], [5.707102, 0.0, 7.861671], [5.706382, -0.00129, 15.725658], [2.853102, 2.854, 7.861671], [2.852623, 2.850953, 15.721615], [5.711648, -0.025627, 3.932811], [5.706653, 0.0, 11.792506], [5.702022, 0.023073, 19.665326], [2.850302, 2.834827, 3.948625], [2.852653, 2.854, 11.792506], [2.854399, 2.869873, 19.649012], [2.864739, 5.615137, 2.01339], [2.867525, 5.707436, 9.827133], [2.865529, 5.687486, 17.684223], [5.6842, 2.748469, 2.013219], [5.692229, 2.853436, 9.827044], [5.69319, 2.839533, 17.683288], [2.84132, 0.01256, 5.908447], [2.83778, 0.000564, 13.757879], [0.011325, 2.86464, 5.909458], [0.013076, 2.854564, 13.757969], [0.020666, 2.961786, 21.592464], [1.219032, 1.62181, 23.375997], [1.231526, 1.618288, 31.469491], [1.233969, 1.616558, 39.567269], [4.075595, 1.216387, 23.913627], [4.085526, 1.235712, 32.035755], [4.088747, 1.240859, 40.136128], [4.084001, 1.238118, 0.246211], [1.623782, 4.471715, 23.368132], [1.617534, 4.472288, 31.469491], [1.61446, 4.470772, 39.566812], [4.476733, 4.07613, 23.908496], [4.471534, 4.089712, 32.035755], [4.467492, 4.094664, 40.136032], [4.48105, 4.088506, 0.237944], [0.36984, 0.066253, 25.671786], [0.375088, 0.073893, 33.779228], [0.380375, 0.076762, 41.871841], [2.476364, 2.924259, 25.678664], [2.473973, 2.927893, 33.779228], [2.466849, 2.931795, 41.869766], [1.230742, 1.615607, 27.982377], [1.231526, 1.618288, 36.088966], [1.233212, 1.619085, 44.177414], [4.083723, 1.231107, 27.415495], [4.085526, 1.235712, 35.522702], [4.087984, 1.242219, 43.603435], [1.618239, 4.469603, 27.984311], [1.617534, 4.472288, 36.088966], [1.614519, 4.472426, 44.17839], [4.472723, 4.084354, 27.416515], [4.471534, 4.089712, 35.522702], [4.46728, 4.096213, 43.605485], [5.392182, 5.666006, 21.59488], [5.327585, 5.632193, 29.726039], [5.327974, 5.634107, 37.832439], [5.326475, 5.639506, 45.912174], [3.230107, 2.777362, 29.727584], [3.229087, 2.780107, 37.832439], [3.231249, 2.780796, 45.904973], [5.708839, -0.009349, 23.640534], [5.705531, 0.0, 31.752623], [5.705748, 0.001178, 39.85213], [2.844568, 2.841483, 23.659519], [2.85153, 2.854, 31.752623], [2.850615, 2.85534, 39.851004], [2.859791, 2.865249, -0.048052], [5.705079, -0.003632, 27.698794], [5.705531, 0.0, 35.805834], [5.705058, 0.003126, 43.892028], [2.852216, 2.850541, 27.703459], [2.85153, 2.854, 35.805834], [2.849797, 2.856924, 43.887009], [2.881309, 5.549837, 25.669909], [2.882394, 5.556154, 33.779228], [2.882367, 5.557509, 41.870634], [5.673336, 2.695928, 25.667654], [5.674667, 2.702154, 33.779228], [5.672822, 2.703031, 41.871422], [2.840286, 0.092569, 21.592035], [2.820696, 0.150183, 29.726317], [2.820666, 0.151846, 37.832439], [2.820431, 0.157422, 45.914401], [0.028894, 3.004678, 29.725684], [0.028395, 3.005846, 37.832439], [0.028785, 3.01152, 45.916904]]}}, "run_times": ["r²SCAN relaxation of a strained layer in the DFT code, 4 runs (20 atoms): 38 to 138 s each on 16 vCPUs (AMD EPYC, Intel Xeon).", "r²SCAN bands and permittivity of a strained layer in the DFT code, 2 runs (20 atoms): 55 to 132 s each on 16 vCPUs (AMD EPYC, Intel Xeon).", "r²SCAN, HSE06, dielectric-dependent hybrid and spin–orbit levels of a strained layer in the DFT code, 2 runs (20 atoms): 106 to 312 s each on 16 vCPUs (AMD EPYC, Intel Xeon).", "r²SCAN relaxation of the superlattice (120 atoms): 362 s on 16 vCPUs (Intel Xeon)."]}